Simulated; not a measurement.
{"formula": "YZn3Ga", "space_group": "I4mm", "property": "orbital make-up of the electronic states", "method": {"name": "r²SCAN, with Löwdin's projections of the states", "program": "our DFT code", "known_error": "In our tests on 61 crystals, our DFT code and VASP agreed within 0.05 eV on a centre and 1 point on a share nine times in ten, but another choice of orbitals often changes a share by 10 to 60% of itself, and typically moves a centre by 0.1 eV, or by 0.3 for an early metal's d and 0.7 for a metal's p."}, "notes": ["Our DFT code projects the states on free atoms' orbitals, made orthogonal by Löwdin's method, and our own script averages over energy, so counts and shares are approximate.", "A shell's centre is the mean energy of the middle 80% of its filled states, over all its element's atoms, and its marks are the means around their 10% and 90% points. Its count includes its share of the bonds, so a formally empty shell has one too.", "In our tests against measurement (in arXiv:1505.05245 and arXiv:2007.11150), r²SCAN put the d states of Zn and Cd 1.6 to 3.2 eV too high.", "Energies are from the Fermi level, and states are counted down to −17 eV. A shell may have gaps between its marks, so its centre is a mean and needn't be a level. Weight in a distant band can pull a mark far out, and the centre too.", "Densities of states are of both spins, and are converged to about 5%, except beside narrow peaks and in dips. Those at the Fermi level are averaged over about 0.1 eV, so beside a steep edge they take in its tail.", "The rest of the states lies in shells that aren't named, such as most elements' outer s, or in no orbital, as between the atoms. Most metals' empty p shells aren't projected on, so their neighbours' counts and shares take in part of that weight.", "The d shell of Y is wide enough to take in part of the neighbours' states, so its weight in the filled states and at the Fermi level can be too high."], "structure": {"cell": {"a": 4.113, "c": 10.503}, "sites": [["Y", "2a", 0, 0, 0], ["Zn", "2a", 0, 0, 0.3829], ["Zn", "4b", 0, 0.5, 0.2497], ["Ga", "2a", 0, 0, 0.6111]], "relaxed_in": "r²SCAN", "starting_structure": "a calculated one from the Alexandria database"}, "values": {"filled_shells": {"Y 4d": {"electrons_per_atom": 2.5, "centre_eV": -2.07, "lower_mark_eV": -6.7, "upper_mark_eV": -0.3}, "Zn 3d": {"electrons_per_atom": 9.9, "centre_eV": -7.49, "lower_mark_eV": -8.0, "upper_mark_eV": -7.0}, "Ga 4s": {"electrons_per_atom": 1.4, "centre_eV": -6.81, "lower_mark_eV": -9.2, "upper_mark_eV": -2.4}, "Ga 4p": {"electrons_per_atom": 3.3, "centre_eV": -2.73, "lower_mark_eV": -6.8, "upper_mark_eV": -0.6}}, "states_at_the_fermi_level_per_eV_per_atom": 0.33, "mean_states_per_eV_per_atom_in_ranges_from_the_fermi_level": {"−1.5 to 0 eV": 0.47, "−0.3 to 0 eV": 0.35, "0 to 0.3 eV": 0.3, "0 to 1.5 eV": 0.24}, "shares_at_the_fermi_level_percent": {"Y 4d": 51, "Ga 4p": 16, "Zn 3d": 2, "Ga 4s": 2, "the rest": 30}, "states_at_the_fermi_level_per_eV_per_atom_of_its_element": {"Y 4d": 0.83, "Zn 3d": 0.01, "Ga 4s": 0.029, "Ga 4p": 0.25}}, "ground_state": {"method": "r²SCAN", "program": "our DFT code", "energy_above_hull_meV_per_atom": 6, "magnetic_order": "none"}, "notes_on_the_results": {"notes": ["Within 1.5 eV of the Fermi level the density of states, per eV and atom and averaged over about 0.1 eV, is highest (0.56) at −0.95 eV. It stays above half of that from −2.83 to +0.33 eV, which reaches beyond those 1.5 eV. Within 1.5 eV of the Fermi level it is lowest (0.16) at the upper end of that range."]}, "run_times": {"this_property": ["Our DFT code, r²SCAN single point with density of states (5 atoms, 9×9×9 k-mesh, 17×17×17 k-mesh for the density of states): 44 s on 4 vCPUs (AMD EPYC)."]}}